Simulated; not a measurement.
{"formula": "Yb2Ge2O7", "space_group": "Fd-3m", "property": "surface energy and band edges", "of": {"face": "(1 1 0)", "terminations": ["YbGeO3, with 2 O at 1.41 Å beneath it as cut", "2 O, with YbGe at 0.33 Å beneath it as cut"]}, "method": {"name": "r²SCAN on a slab", "program": "dft"}, "notes": ["The cut breaks 11.7 Yb–O (2.13 to 2.43 Å) and 8.8 Ge–O (1.90 Å) bonds per nm², for the two new faces together.", "The slab's two sides differ, so its energy and stress are their means, and any pair of numbers is in the order of the terminations.", "The slab is bare and stoichiometric. A learned potential (PET-OMat) chose its cut.", "The values leave out spin–orbit coupling.", "The remaining notes are on the crystal's structure and ground state.", "r²SCAN binds trivalent Yb too weakly, by about 0.6 eV for each Yb atom beyond its usual error, and divalent YbCl₂ by 0.4, in our tests against measurement. It also puts Yb's filled 4f levels too high, which narrows the gap of a compound of divalent Yb or closes it.", "Beside the open 4f shell of trivalent Ce, Eu or Yb, the gap in r²SCAN usually opens at the 4f levels, and was 4 to 8 times too narrow in our tests on five oxides.", "With spin–orbit coupling a gap in r²SCAN is usually too narrow, so it needn't be nearer the real one than the gap without.", "r²SCAN can choose the wrong magnetic order, or give one to a crystal that really has none."], "caution": "Some of these results are doubtful; see the notes after them.", "values": {"mean_surface_energy_J_per_m2": null, "ionisation_energy_eV": null, "electron_affinity_eV": null}, "structure": {"origin_choice": 2, "cell": {"a": 9.83}, "sites": [["Yb", "16c", 0, 0, 0], ["Ge", "16d", 0.5, 0.5, 0.5], ["O", "8a", 0.125, 0.125, 0.125], ["O", "48f", 0.4222, 0.125, 0.125]], "relaxed_in": "r²SCAN", "starting_structure": "a measured one from the Crystallography Open Database", "slab": {"atoms": 110, "thickness_A": 17.4, "surface_cell": {"a": 6.95, "b": 9.83, "gamma": 90.0}}}, "ground_state": {"method": "r²SCAN", "program": "dft", "energy_above_hull_meV_per_atom": 0, "magnetic_order": "ferromagnetic", "kind_of_order_is_decided_in_this_method": false}, "notes_on_the_results": {"notes": ["As cut, the slab has an electric field inside, from a polar cut or from charge that passes between its sides, and it wasn't relaxed. Another termination of this face needn't have one. Such a field tilts a slab's levels, and makes its energy depend on its thickness. So its figures are unreliable, and none is given as a value.", "The remaining notes are on the crystal's structure and ground state.", "The magnetic order is undecided, since the lowest states are too close to rank with confidence.", "The gap depends on the order: in r²SCAN and on the same k-points, another state, with opposed spins and no net moment, has a gap that is 0.08 eV wider."], "on_the_method": {"known_error": "None applies, since it gives no value."}}, "run_times": {"this_property": ["The learned potential PET-OMat, first guess at the structure, which DFT may not use (22 atoms): 8 s on 4 vCPUs (Intel Xeon).", "The learned potential PET-OMat, screening and relaxations of candidate slabs, 5 runs: from 2.5 min (at most 96 atoms, 1 face) to 6.3 min (at most 96 atoms, 4 faces) on 16 vCPUs (AMD EPYC), summing to 20 min.", "r²SCAN single point, 18 runs (spin-polarised): from 36 s (66 atoms, 6 k-points, cell with vacuum) to 53 min (176 atoms, 10 k-points, cell with vacuum) on 16 vCPUs, summing to 2.8 h.", "r²SCAN single point, 4 runs (22 atoms, spin-polarised): from 82 s (150 k-points) to 3.0 min (180 k-points) on 4 vCPUs (Intel Xeon), summing to 7.4 min.", "r²SCAN single point, 6 runs (spin-polarised, cell with vacuum): from 15 min to 57 min (both of those: 176 atoms, 32 k-points) on 32 vCPUs, summing to 3.3 h.", "r²SCAN relaxation in a fixed cell, 6 runs (spin-polarised, cell with vacuum): from 2.1 min (66 atoms, 12 k-points, 7 steps) to 14 min (110 atoms, 18 k-points, 5 steps) on 16 vCPUs, summing to 47 min.", "r²SCAN relaxation in a fixed cell, 2 runs (18 k-points, spin-polarised, cell with vacuum): 21 min (132 atoms, 8 steps) and 36 min (176 atoms, 7 steps) on 32 vCPUs (Intel Xeon).", "r²SCAN single point with band energies, 2 runs (spin-polarised, cell with vacuum): 38 min (176 atoms, 32 k-points, bands at 15 k-points) and 48 min (132 atoms, 40 k-points, bands at 17 k-points) on 32 vCPUs (Intel Xeon).", "r²SCAN single point with band energies, 2 runs (22 atoms, bands at 1 k-point, spin-polarised): 13 s (3×3×3 k-mesh) and 21 s (5×5×5 k-mesh) on 4 vCPUs (Intel Xeon).", "r²SCAN single point with band energies (110 atoms, 15 k-points, bands at 14 k-points, spin-polarised, cell with vacuum): 4.5 min on 16 vCPUs (AMD EPYC).", "HSE06 single point (22 atoms, 3×3×3 k-mesh, spin-polarised): 50 s on 16 vCPUs (AMD EPYC).", "HSE06 single point with band energies (22 atoms, 3×3×3 k-mesh, bands at 1 k-point, spin-polarised): 1.9 min on 16 vCPUs (AMD EPYC).", "HSE06 single point, with its SCF unconverged, 4 runs (spin-polarised, cell with vacuum): from 22 min (66 atoms, 6 k-points) to 2.9 h (110 atoms, 9 k-points) on 32 vCPUs (Intel Xeon), summing to 6.3 h.", "Together these used 450 vCPU-hours.", "These runs were for 7 cuts of its faces together."]}}